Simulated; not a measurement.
{"formula": "Mg3RhAu", "space_group": "Cmcm", "property": "orbital make-up of the electronic states", "method": {"name": "r²SCAN, with Löwdin's projections of the states", "program": "our DFT code", "known_error": "In our tests on 61 crystals, our DFT code and VASP agreed within 0.05 eV on a centre and 1 point on a share nine times in ten, but another choice of orbitals often changes a share by 10 to 60% of itself, and typically moves a centre by 0.1 eV, or by 0.3 for an early metal's d and 0.7 for a metal's p."}, "notes": ["Our DFT code projects the states on free atoms' orbitals, made orthogonal by Löwdin's method, and our own script averages over energy, so counts and shares are approximate.", "A shell's centre is the mean energy of the middle 80% of its filled states, over all its element's atoms, and its marks are the means around their 10% and 90% points. Its count includes its share of the bonds, so a formally empty shell has one too.", "Energies are from the Fermi level, and states are counted down to −12 eV. A shell may have gaps between its marks, so its centre is a mean and needn't be a level. Weight in a distant band can pull a mark far out, and the centre too.", "Densities of states are of both spins, and are converged to about 5%, except beside narrow peaks and in dips. Those at the Fermi level are averaged over about 0.1 eV, so beside a steep edge they take in its tail.", "These states are calculated without spin–orbit coupling, which would split Au 5d."], "caution": "Some of these results are doubtful; see the notes after them.", "structure": {"cell": {"a": 4.577, "b": 16.163, "c": 4.578}, "sites": [["Mg", "4c", 0, 0.0613, 0.25], ["Mg", "4c", 0, 0.2491, 0.25], ["Mg", "4c", 0, 0.4347, 0.25], ["Rh", "4c", 0, 0.8485, 0.25], ["Au", "4c", 0, 0.655, 0.25]], "relaxed_in": "r²SCAN", "starting_structure": "a calculated one from the Alexandria database"}, "values": {"filled_shells": {"Rh 4d": {"electrons_per_atom": 9.0, "centre_eV": -2.0, "lower_mark_eV": -3.5, "upper_mark_eV": -1.1}, "Au 5d": {"electrons_per_atom": 9.8, "centre_eV": -5.35, "lower_mark_eV": -5.8, "upper_mark_eV": -4.3}}, "states_at_the_fermi_level_per_eV_per_atom": 0.35, "mean_states_per_eV_per_atom_in_ranges_from_the_fermi_level": {"−1.5 to 0 eV": 0.43, "−0.3 to 0 eV": 0.41, "0 to 0.3 eV": 0.33, "0 to 1.5 eV": 0.31}, "shares_at_the_fermi_level_percent": {"Rh 4d": 35, "Au 5d": 4, "the rest": 61}, "states_at_the_fermi_level_per_eV_per_atom_of_its_element": {"Rh 4d": 0.62, "Au 5d": 0.07}}, "ground_state": {"method": "r²SCAN", "program": "our DFT code", "energy_above_hull_meV_per_atom": 46, "magnetic_order": "none"}, "notes_on_the_results": {"notes": ["Within 1.5 eV of the Fermi level the density of states, per eV and atom and averaged over about 0.1 eV, is highest (0.89) at the lower end of that range. Within 1.5 eV of the Fermi level it is lowest (0.26) at the upper end of that range.", "The rest of the states lies in shells that aren't named, such as most elements' outer s, or in no orbital, as between the atoms. At the Fermi level it is so large that the named shells are a poor description. Most metals' empty p shells aren't projected on, so their neighbours' counts and shares take in part of that weight."]}, "run_times": {"this_property": ["Our DFT code, r²SCAN single point with density of states (10 atoms, 8×8×8 k-mesh, 3,150-point k-mesh for the density of states): 32 s on 16 vCPUs (AMD EPYC)."]}}